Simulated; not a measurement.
{"formula": "ZnNiO2", "space_group": "R-3m", "property": "surface energy and band edges", "of": {"face": "(1 0 -1 1)", "termination": "half a plane of Zn, with O at 0.64 Å beneath it as cut"}, "method": {"name": "r²SCAN+U (U = 2.4 eV on Ni) on a slab, with HSE06 for the band edges that are marked so", "program": "dft", "known_error": "Magnets with a gap are untested, and on ten faces of other crystals ionisation energies were on average 0.8 eV too low in r²SCAN and 0.4 eV off in HSE06, and up to 1.7 and 1.1 too low. No slab in those tests had a U."}, "notes": ["The slab was started in the crystal's magnetic order, and no other was tried at the face.", "The band edges are the crystal's own, and leave out the face's states in the gap.", "The moments are sizes, for each element's outermost atoms, however deep those lie. Each is within a sphere whose radius is about 0.4 of its atom's shortest bond, so a change in that bond at the face changes the value by that alone.", "The cut leaves half of one plane on each side, and a face that ends in a whole plane can have very different values.", "The cut breaks 20.2 Zn–O (2.12 Å) and 13.5 Ni–O (2.10 Å) bonds per nm², for the two new faces together.", "With a U, the d or f electrons at a face may have several states, and no other was sought.", "The slab is bare and stoichiometric. A learned potential (PET-OMat) chose its cut and starting positions, from which r²SCAN+U relaxed it, with its middle held. A reconstruction may have been missed.", "The remaining notes are on the crystal's structure and ground state.", "In our tests on oxides of divalent Mn or Ni, the gap in r²SCAN with a U was mostly too narrow, by up to 1.8 eV.", "r²SCAN+U can choose the wrong magnetic order, or give one to a crystal that really has none."], "values": {"surface_energy_J_per_m2": 1.73, "ionisation_energy_eV": 4.81, "electron_affinity_eV": 2.54, "ionisation_energy_hse06_eV": 5.27, "electron_affinity_hse06_eV": 1.95, "gap_at_face_eV": 1.22, "filled_surface_states_above_valence_top_eV": 0.38, "empty_surface_states_below_conduction_bottom_eV": 0.68, "tensile_surface_stress_averaged_over_directions_N_per_m": -0.5, "outer_atoms_move_out_from_slab_middle_A": {"Zn": -0.28}, "moment_within_spheres_of_topmost_atoms_μB": {"Ni": 1.64}, "their_moment_within_spheres_in_the_crystal_μB": {"Ni": 1.69}}, "structure": {"cell": {"a": 2.991, "c": 14.633}, "sites": [["Zn", "3a", 0, 0, 0], ["Ni", "3b", 0, 0, 0.5], ["O", "6c", 0, 0, 0.2488]], "relaxed_in": "r²SCAN+U (U = 2.4 eV on Ni)", "starting_structure": "a calculated one from the Alexandria database", "slab": {"atoms": 96, "thickness_A": 15.3, "surface_cell": {"a": 5.98, "b": 9.91, "gamma": 90.0}}}, "ground_state": {"method": "r²SCAN+U", "program": "dft", "energy_above_hull_meV_per_atom": 61, "magnetic_order": "antiferromagnetic"}, "run_times": {"this_property": ["The learned potential PET-OMat, first guess at the structure, which DFT may not use (8 atoms): 10 s on 4 vCPUs (AMD EPYC).", "The learned potential PET-OMat, screening and relaxations of candidate slabs, 3 runs (at most 96 atoms): from 30 s (1 face) to 1.8 min (12 faces) on 16 vCPUs (Intel Xeon), summing to 2.9 min.", "r²SCAN+U relaxation in a fixed cell (40 atoms, 12 k-points, spin-polarised, cell with vacuum, 4 steps): 62 s on 4 vCPUs (AMD EPYC).", "r²SCAN+U relaxation in a fixed cell, 11 runs (spin-polarised, cell with vacuum): from 46 s (64 atoms, 12 k-points, 4 steps) to 11 min (88 atoms, 39 k-points, 4 steps) on 16 vCPUs, summing to 32 min.", "r²SCAN+U single point, 2 runs (spin-polarised): 22 s (8 atoms, 420 k-points) and 1.7 min (40 atoms, 14 k-points, cell with vacuum) on 4 vCPUs (Intel Xeon).", "r²SCAN+U single point, 16 runs (spin-polarised): from 10 s (16 atoms, 120 k-points) to 13 min (88 atoms, 76 k-points, cell with vacuum) on 16 vCPUs, summing to 51 min.", "r²SCAN+U single point (8 atoms, 168 k-points, spin-polarised): 10 s on 4 vCPUs (AMD EPYC 9R45).", "r²SCAN+U single point with band energies, 5 runs (spin-polarised, cell with vacuum): from 2.4 min (48 atoms, 30 k-points, bands at 27 k-points) to 31 min (88 atoms, 76 k-points, bands at 27 k-points) on 16 vCPUs (Intel Xeon), summing to 57 min.", "r²SCAN+U single point with band energies (8 atoms, 98 k-points, bands at 1 k-point, spin-polarised): 7 s on 4 vCPUs (Intel Xeon).", "HSE06 single point with band energies (8 atoms, 98 k-points, bands at 1 k-point, spin-polarised): 11 s on 16 vCPUs (Intel Xeon).", "HSE06 single point, 5 runs (spin-polarised, cell with vacuum): from 3.9 min (40 atoms, 10 k-points) to 42 min (56 atoms, 14 k-points) on 16 vCPUs (Intel Xeon), summing to 84 min.", "Together these used 61 vCPU-hours.", "These runs were for 5 cuts of its faces together."]}}